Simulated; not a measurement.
{"formula": "Ce3Pt3In2Sn", "space_group": "Amm2", "property": "plasma frequency and Fermi velocity", "method": {"name": "r²SCAN", "program": "The DFT code and BoltzTraP2 26.3.1", "known_error": "In our tests on 28 metals, its plasma frequencies missed the measured ones by 13% in the median and were mostly too high, most of all in the magnets Fe and FeSn, at 1.7 and 2.6 times the measured."}, "notes": ["BoltzTraP2 interpolated the bands from 593 irreducible k-points. The sums over the Fermi surface are at 300 K, without spin–orbit coupling. The plasma frequency is Drude's, unscreened. All electrons are taken to have one mean free path λ, which isn't calculated. Correlations that make electrons heavier are left out.", "These are the figures of the magnetic order that is given, and can change much with that order.", "Where Ce's 4f states lie at the Fermi level, their correlation can make the real velocity and plasma frequency far lower.", "The remaining notes are on the crystal's structure and ground state.", "r²SCAN leaves the 4f electron of trivalent Ce at the Fermi level, which can make an insulator a metal. A partly filled 4f shell has several states in r²SCAN, and a calculation can end in one that is up to 0.1 eV per atom above the lowest.", "r²SCAN can give a metal moments that are too large, or that the real one lacks, and can choose the wrong order."], "caution": "The crystal's structure or ground state is in some doubt; see the notes after the results.", "structure": {"cell": {"a": 4.143, "b": 13.192, "c": 7.607}, "sites": [["Ce", "2a", 0, 0, 0], ["Ce", "4d", 0, 0.2076, 0.3789], ["Pt", "2a", 0, 0, 0.5819], ["Pt", "4e", 0.5, 0.1669, 0.0859], ["In", "4e", 0.5, 0.124, 0.7109], ["Sn", "2b", 0.5, 0, 0.3374]], "relaxed_in": "r²SCAN", "starting_structure": "a calculated one from the Open Quantum Materials Database"}, "values": {"plasma_frequency_eV": 1.66, "rms_fermi_velocity_1e5_m_per_s": 1.37, "resistivity_times_mean_free_path_1e-16_ohm_m2": 31.2, "lowest_plasma_frequency_eV": 1.47, "highest_plasma_frequency_eV": 1.96, "resistivity_times_mean_free_path_along_best_axis_1e-16_ohm_m2": 23.9, "resistivity_times_mean_free_path_along_worst_axis_1e-16_ohm_m2": 37.2}, "ground_state": {"method": "r²SCAN", "program": "dft", "energy_above_hull_meV_per_atom": 0, "magnetic_order": "antiferromagnetic", "kind_of_order_is_decided_in_this_method": false}, "notes_on_the_results": {"notes": ["The plasma frequency is 1.96 eV along a, 1.49 along b and 1.47 along c, with a root mean square of 1.66. On their own k-mesh, these sums have 1.29 states per eV and atom at the Fermi level.", "The resistivity times λ is 23.9 × 10⁻¹⁶ Ω m² along a, 36.4 along c and 37.2 along b, with a harmonic mean of 31.2.", "The remaining notes are on the crystal's structure and ground state.", "The magnetic order is undecided, since the lowest states are too close to rank with confidence."]}, "run_times": {"this_property": ["r²SCAN single point with band energies, 8 runs (18 atoms, 240 k-points, spin-polarised): from 4.9 min (bands at 38 k-points) to 10 min (bands at 320 k-points) on 16 vCPUs (Intel Xeon), summing to 59 min.", "BoltzTraP2, band interpolation and Boltzmann transport, 4 runs (18 atoms, 22 bands): from 3 s (38 irreducible k-points) to 10 s (593 irreducible k-points) on 4 vCPUs (Intel Xeon), summing to 21 s.", "Together these used 16 vCPU-hours."]}}